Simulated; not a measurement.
{"formula": "Tb3WO6(BO3)", "space_group": "P6_3", "property": "electronic permittivity and Born charges", "method": {"name": "HSE06 perturbation theory, with the ions held, on the structure from r²SCAN", "program": "our DFT code", "known_error": "In our tests of HSE06 on 19 crystals without moments, the electronic permittivity was typically 2% from the measured one, and at worst 35% too low, but no tested crystal had 4f in the core."}, "notes": ["The indices and the reflectance, at normal incidence, hold well below the gap and above the vibrations, and the polarisability is by Clausius and Mossotti's relation. A single permittivity is a mean over directions, and the single index and the reflectance follow from the mean electronic permittivity. The principal indices are listed lowest first, and the birefringence is their spread.", "Tensors have x along a and y in the plane of a and b, and a Born tensor is that of the atom at its site's listed position, with a row for each direction of the field. An element's sites are numbered in the structure's order.", "The structure's stability wasn't tested in HSE06.", "The values leave out spin–orbit coupling.", "The remaining notes are on the crystal's structure and ground state.", "Tb is calculated as trivalent, with its 4f electrons held in the core, so their moment and levels are left out. Its PAW file is pslibrary's, regenerated with an added f projector that was set by agreement with VASP.", "Tb's filled 4f level can really lie above the anions' bands, and narrow the gap greatly.", "The gap in r²SCAN is usually too narrow, unless a real 4f level lies inside it.", "The ground state's values with spin–orbit coupling are our DFT code's without it, plus the changes that VASP finds in r²SCAN, since our DFT code can't add it with our PAW files that hold 4f electrons in the core."], "caution": "Some of these results are doubtful; see the notes after them.", "values": {"electronic_permittivity": 3.93, "refractive_index": 1.98, "principal_refractive_indices": [1.974, 1.974, 1.997], "birefringence": 0.023, "reflectance_below_the_gap": 0.108, "electronic_polarisability_Å3_per_formula_unit": 19.7, "electronic_permittivity_tensor": [[3.9, 0, 0], [0, 3.9, 0], [0, 0, 3.99]], "born_charges_e": [{"site": "Tb", "mean": 3.98, "tensor": [[3.9, 0.39, -0.03], [0.42, 4.06, -0.07], [-0.16, 0.37, 3.99]]}, {"site": "W", "mean": 6.29, "tensor": [[5.8, 0.12, 0], [-0.12, 5.8, 0], [0, 0, 7.29]]}, {"site": "B", "mean": 2.21, "tensor": [[2.83, -0.07, 0], [0.07, 2.83, 0], [0, 0, 0.97]]}, {"site": "O1", "mean": -2.09, "tensor": [[-2.05, 0.2, -0.2], [0.03, -2.62, 0.27], [-0.24, 0.23, -1.6]]}, {"site": "O2", "mean": -2.33, "tensor": [[-2.56, -0.2, -0.55], [-0.13, -1.91, -0.37], [-0.65, -0.37, -2.52]]}, {"site": "O3", "mean": -2.4, "tensor": [[-3.02, 0.3, 0.91], [0.4, -1.55, -0.94], [0.86, -0.74, -2.63]]}]}, "structure": {"cell": {"a": 8.478, "c": 5.363}, "sites": [["Tb", "6c", 0.0833, 0.358, 0], ["W", "2b", "1/3", "2/3", 0.458], ["B", "2a", 0, 0, 0.3368], ["O", "6c", 0.0523, 0.181, 0.3462], ["O", "6c", 0.1337, 0.619, 0.2245], ["O", "6c", 0.1977, 0.7315, 0.6653]], "relaxed_in": "r²SCAN", "starting_structure": "a calculated one from the Materials Project"}, "ground_state": {"method": "r²SCAN", "program": "our DFT code", "energy_above_hull_meV_per_atom": 3, "magnetic_order_without_4f_moments": "none"}, "notes_on_the_results": {"notes": ["The field's k-mesh was a little too coarse. So HSE06's response is corrected by two thirds of the change that r²SCAN shows from that mesh to a converged one, since HSE06's electronic permittivity changed by about that share in our tests. Uncorrected, the mean electronic permittivity is 3.92."]}, "run_times": {"this_property": ["Our DFT code, HSE06 single point (28 atoms, 12 k-points): 49 s on 16 vCPUs (AMD EPYC).", "Our DFT code, HSE06 DFPT permittivity and Born charges with their ground state (28 atoms, 12 k-points): 7.4 min on 16 vCPUs (Intel Xeon).", "Our DFT code, r²SCAN DFPT permittivity and Born charges with their ground state, 2 runs (28 atoms): 27 s (12 k-points) and 2.3 min (45 k-points) on 16 vCPUs (AMD EPYC).", "Together these used 2.9 vCPU-hours."]}}